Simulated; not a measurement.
{"property": "formation energy and charge levels of a defect in a 2D semiconductor or insulator", "host": "monolayer WSSe (Janus 2H)", "formula": "WSSe", "defect": "Br on a site of S", "symbol": "Br_S", "series": ["Atoms on a site of S, in monolayer WSSe, with what is put in changing", "Monolayers with Br on the site of an anion, with the host changing"], "method": "Plane-wave PAW DFT in our DFT code, on a free-standing monolayer that repeats only in its plane, with no symmetry and no vibrations. r²SCAN+rVV10 made 64 rough relaxations in a cell of 48 sites at one k-point, from different sites, remade bonds, random moves and net spins, and from the lowest neutral shapes among 120 relaxations in a learned potential. The search had no starts from the learned potential PET-MAD. In 3,051 other cases its starts gave a neutral form over 0.1 eV (4% of a typical gap) below the other first starts' in 1.0%, and such a form of another defect in 2.4%. That test covered only neutral states. r²SCAN+rVV10 relaxed the lowest few at each charge in the main cell of 108 sites at Γ, and HSE06, which has no dispersion here, relaxed the lowest few of those, and each charge's shape at the next. r²SCAN+rVV10 also tried HSE06's lowest. rev-vdW-DF2 relaxed only r²SCAN+rVV10's lowest, or failing that HSE06's. Each of these three functionals has its own lattice, which is held. Forces were brought under 0.025 eV/Å. The charges from −2 to +2 were tried. The screened hybrid is a single point on HSE06's structure. It is r²SCAN with a share of exact exchange that follows the sheet's calculated screening, from 7% at short range to 100% at long range. Spin–orbit coupling is only in the values that name it, which are single points with any moment along the normal. Each listed charge's lowest state in the main cell was tested by our DFT code's search for lower electronic states. A charged cell is corrected to a lone defect by our own form of the dielectric-slab correction (after Komsa and others, Phys. Rev. X 4, 031044), with r²SCAN+rVV10's static polarisabilities and the far atoms' potentials.", "lab_check_and_known_error": "This kind missed its lab check for levels, sites and ionisation energies, and passed it for the type of doping. The levels were measured by tunnelling in Mo and W dichalcogenides on substrates, while these sheets are free, and are themselves uncertain by 0.1 to 0.35 eV. With spin–orbit shifts added, HSE06's one-electron levels missed 21 measured depths by 0.30 eV on average (14% of the gap, against a mark of 10%), mostly by being shallower, and ordered 87% of clearly different pairs rightly. Its charge transition levels missed 12 by 0.29 eV (15%), the screened hybrid's by 0.27 (14%), and both ordered only 55% rightly. HSE06 had the measured type of doping in 24 of 26 cases, and the site, shape or spin in 10 of 14, some of them measured on thicker crystals, and two hosts' ionisation energies missed by 3% on average. Before doubtful measurements were set aside those were 25 of 29, 10 of 15 and, for three hosts, 6%. No formation energy was checked against a measurement. In r²SCAN+rVV10, and mostly in Mo and W dichalcogenides, a cell about twice as large moved formation energies and levels by 0.02 eV on average (under 1% of the mean energy or gap), though a shallow carrier's can move by 0.2. In that functional VASP repeated 49 formation energies to 0.02 eV on average (0.7% of their mean size), and 99 levels to under 0.01 eV (0.3% of the gap). In 59 cases from across this kind, a search with three times the starts found an HSE06 state that was over 0.1 eV lower (4% of a typical gap) at 10 of 195 charges, by up to 0.85 eV, though at none in a Mo or W dichalcogenide.", "definitions": "A defect counts as named while its guests stay near their sites and no other atom leaves its own by most of a bond. Other defects of the same atoms, such as swaps, weren't searched in full. Charge transition levels are thermodynamic, between the lowest shapes and spins found at each charge, and include the weakly screened energy of charging a sheet in vacuum. Of the band gaps, only the screened hybrid's and G₀W₀'s have that energy too, so a level just beyond another method's edge (a negative depth) can be inside a free sheet's gap. The screened hybrid's depths can be a few tenths of an eV too large, as its gap is mostly wider than G₀W₀'s and lacks spin–orbit coupling. A substrate or a dielectric would narrow the gap, and make donors and acceptors shallower. A carrier spreads over the cell if its mean weight on the outer half of the atoms is over 60% of that on all. A charge that is only such a carrier isn't counted, and a method that doesn't hold a charge has no value for its levels. A defect that is positive at mid-gap acts as a donor, and one that is negative as an acceptor, while a neutral one may still be a deep trap. There two charges are given where a level lies within 0.1 eV, and a neutral defect's spread carrier counts as given up. The screening length is 2π times the in-plane polarisability. One-electron levels are Kohn–Sham eigenvalues above that method's valence band, aligned by the far atoms with no charge correction. They're among the ten bands on either side of the last filled one, less those that spread over the cell. Without spin or spin–orbit coupling each holds two electrons. HSE06's solid reservoirs have r²SCAN+rVV10's cells, which are scaled to its own minimum unless they hold layers, chains or molecules. In a limit that is rich in one of the host's elements, the monolayer sets the other's, and no further compound is considered. A method in which the monolayer is unstable against its elements has no such limits. Heights count from the bent sheet, and nearest atoms are in Å from the defect's middle, with z along the normal. Moments are Hirshfeld's. A small v is a vacancy.", "notes": ["Br_S(-1) is counted, in r²SCAN+rVV10 and the runs that start from it, with a net spin of 2 μB and another shape. There: One Br lies 0.32 Å outwards from a site of S, with 3 W at 2.69 (×2) and 2.71 Å.", "Br_S(-1) has another spin within 0.05 eV in HSE06, so its spin is undecided.", "At the charge +2, r²SCAN+rVV10 didn't hold a further hole at the defect.", "In r²SCAN+rVV10 the level to the charge -2 lies well inside the conduction band, and isn't listed."], "host_values": {"vacuum": "Energies count from the mean of the two faces' vacuum levels. In HSE06 that of the S face, at positive z, lies 0.74 eV above the Se face's.", "lattice_constants_Å": {"HSE06": [3.222], "r²SCAN+rVV10": [3.234], "rev-vdW-DF2": [3.238]}, "bonds_in_HSE06_Å": {"W–S": [2.41], "W–Se": [2.52]}, "band_gap_eV": {"HSE06": 2.24, "screened hybrid": 2.76, "r²SCAN+rVV10": 1.85, "rev-vdW-DF2": 1.74, "r²SCAN+rVV10 with spin–orbit coupling": 1.58, "G₀W₀ from r²SCAN, on HSE06's structure": 2.54}, "valence_band_from_the_vacuum_eV": {"HSE06": -5.82, "screened hybrid": -6.12, "r²SCAN+rVV10": -5.67, "rev-vdW-DF2": -5.64, "r²SCAN+rVV10 with spin–orbit coupling": -5.43}, "static_screening_length_in_r²SCAN+rVV10_Å": 41.2, "formation_energy_eV_per_formula_unit": {"HSE06": -2.31, "r²SCAN+rVV10": -2.05, "rev-vdW-DF2": -1.95}}, "formation_energy_when_neutral_eV": {"from solid Br (Cmce) and α-S": {"HSE06": 2.19, "r²SCAN+rVV10": 2.15, "rev-vdW-DF2": 2.15}}, "charge_with_the_Fermi_level_at_mid_gap": {"HSE06": "+1", "screened hybrid": "+1", "r²SCAN+rVV10": "+1", "rev-vdW-DF2": "+1"}, "charges_stable_within_the_gap": {"HSE06": [1, 0], "screened hybrid": [1, 0, -1]}, "charge_transition_levels": [{"transition": "(+1/0)", "from_the_vacuum_eV": {"HSE06": -4.31, "screened hybrid": -4.35, "r²SCAN+rVV10": -4.37, "rev-vdW-DF2": -4.44, "r²SCAN+rVV10 with spin–orbit coupling": -4.38}, "above_the_valence_band_eV": {"HSE06": 1.51, "screened hybrid": 1.76, "r²SCAN+rVV10": 1.3, "rev-vdW-DF2": 1.2, "r²SCAN+rVV10 with spin–orbit coupling": 1.05}, "below_the_conduction_band_eV": {"HSE06": 0.73, "screened hybrid": 1.0, "r²SCAN+rVV10": 0.55, "rev-vdW-DF2": 0.55, "r²SCAN+rVV10 with spin–orbit coupling": 0.53}}, {"transition": "(0/-1)", "caution": "Some of these results are doubtful; see the notes after them.", "from_the_vacuum_eV": {"HSE06": -3.44, "screened hybrid": -3.51, "r²SCAN+rVV10": -3.6, "rev-vdW-DF2": -3.68, "r²SCAN+rVV10 with spin–orbit coupling": -3.61}, "above_the_valence_band_eV": {"HSE06": 2.37, "screened hybrid": 2.6, "r²SCAN+rVV10": 2.07, "rev-vdW-DF2": 1.96, "r²SCAN+rVV10 with spin–orbit coupling": 1.81}, "below_the_conduction_band_eV": {"HSE06": -0.13, "screened hybrid": 0.16, "r²SCAN+rVV10": -0.22, "rev-vdW-DF2": -0.22, "r²SCAN+rVV10 with spin–orbit coupling": -0.23}, "notes_on_the_results": {"caution": ["The defect overlaps its images, so this value depends on the cell's size. In r²SCAN+rVV10 it moves by +0.18 eV from Γ to the zone's boundary. At the charge -1, r²SCAN+rVV10 has another shape or spin than HSE06, and rev-vdW-DF2 starts from that."]}}], "agreement_of_the_methods": "HSE06, r²SCAN+rVV10 and rev-vdW-DF2 agree on the sign of the formation energy from the elements, and span 0.04 eV, or 2% of the largest. HSE06, screened hybrid, r²SCAN+rVV10 and rev-vdW-DF2 agree on its charge at mid-gap. From the vacuum, the 4 functionals' (+1/0) levels span 0.13 eV, or 6% of HSE06's gap. From the vacuum, the 4 functionals' (0/-1) levels span 0.24 eV, or 11% of HSE06's gap.", "states": [{"charge": 1, "method": "HSE06", "net_spin_μB": 0, "structure": "One Br lies 0.26 Å outwards from a site of S, with 3 W at 2.60 Å.", "Bader_charges_e": ["Br -0.39"], "one_electron_levels_in_the_gap_eV": {"HSE06": [], "r²SCAN+rVV10 with spin–orbit coupling": ["1.39 (×2): empty"]}, "charge_correction_eV": 0.79, "nearest_atoms": ["Br 0.00 0.00 1.91", "W -1.65 0.95 0.15", "W 0.00 -1.91 0.15", "W 1.65 0.95 0.15", "Se 0.00 0.00 -1.48", "S -3.27 0.00 1.65", "S -1.63 -2.83 1.65", "S -1.63 2.83 1.65", "S 1.63 -2.83 1.65", "S 3.26 0.00 1.65", "S 1.63 2.83 1.65"]}, {"charge": 0, "method": "HSE06", "net_spin_μB": 1, "structure": "One Br lies 0.43 Å outwards and 0.18 Å sideways from a site of S, with 3 W at 2.62 (×2) and 2.96 Å.", "largest_moments_μB": ["W 0.62", "Br 0.12", "W 0.08", "W 0.08"], "Bader_charges_e": ["Br -0.43"], "one_electron_levels_in_the_gap_eV": {"HSE06": ["1.23: up, filled, 61% on W, 14% on Br, 13% on S, 13% on Se"], "r²SCAN+rVV10 with spin–orbit coupling": ["1.18: filled"]}, "nearest_atoms": ["Br 0.00 0.00 2.08", "W -1.63 0.77 0.18", "W 1.64 0.77 0.18", "W 0.00 -2.14 0.03", "Se 0.00 -0.17 -1.48", "S -1.64 2.66 1.66", "S 1.64 2.66 1.66", "S 1.60 -3.00 1.61", "S -1.60 -3.00 1.61", "S 3.26 -0.20 1.65", "S -3.26 -0.20 1.66"]}, {"charge": -1, "method": "HSE06", "net_spin_μB": 0, "structure": "One Br lies 0.74 Å outwards and 0.36 Å sideways from a site of S, with 3 W at 2.69 (×2) and 3.28 Å.", "Bader_charges_e": ["Br -0.46"], "one_electron_levels_in_the_gap_eV": {"HSE06": ["1.38: filled, 60% on W, 15% on Se, 14% on S, 10% on Br"], "r²SCAN+rVV10 with spin–orbit coupling": ["1.34: filled", "1.44: filled"]}, "charge_correction_eV": 0.77, "nearest_atoms": ["Br 0.00 0.00 2.37", "W 1.52 0.51 0.21", "W -1.51 0.51 0.21", "W 0.00 -2.22 -0.04", "S -1.63 2.47 1.65", "S 1.64 2.47 1.65", "S -1.55 -3.14 1.57", "S 1.56 -3.14 1.57", "S 3.22 -0.40 1.64", "S -3.22 -0.40 1.64", "Se 0.00 -0.32 -1.61"], "next_states_found": [{"higher_by_eV": {"HSE06": 0.03}, "net_spin_μB": 2, "structure": "One Br lies 0.29 Å outwards from a site of S, with 3 W at 2.68 (×2) and 2.70 Å."}, {"higher_by_eV": {"HSE06": 0.07}, "net_spin_μB": 0, "structure": "One Br lies 0.28 Å outwards from a site of S, with 3 W at 2.67 (×2) and 2.69 Å. Its moments are opposed (a broken-symmetry state), so this isn't a true gap between multiplets."}]}], "lowest_neutral_shapes_of_the_search": [{"method": "r²SCAN+rVV10, roughly, in the small cell", "above_the_lowest_eV": 0.0, "net_spin_μB": 1, "structure": "One Br lies 0.42 Å outwards and 0.16 Å sideways from a site of S, with 3 W at 2.64 (×2) and 2.93 Å."}, {"method": "r²SCAN+rVV10, roughly, in the small cell", "above_the_lowest_eV": 0.04, "net_spin_μB": 1, "structure": "One Br lies 0.29 Å outwards from a site of S, with 3 W at 2.62 and 2.68 (×2) Å."}], "run_times": ["r²SCAN+rVV10 single point in our DFT code (48 atoms): 16 s on 4 vCPUs (AMD EPYC).", "r²SCAN+rVV10 rough relaxations of the search, up to eight in turn, in our DFT code, 19 runs (48 atoms): 34 to 6,757 s each on 4 vCPUs (AMD EPYC 9755).", "relaxations with a learned potential, and not DFT (48 atoms): 4 s on one shared H100.", "r²SCAN+rVV10 single point in our DFT code, 5 runs (108 atoms): 33 to 120 s each on 16 vCPUs (AMD EPYC, AMD EPYC 9755, Intel Xeon 6975P-C).", "r²SCAN+rVV10 relaxation in our DFT code, 9 runs (108 atoms): 86 to 339 s each on 16 vCPUs (AMD EPYC 9755).", "HSE06 single point in our DFT code (108 atoms): 14 s on one H200.", "HSE06 relaxation in our DFT code, 9 runs (108 atoms): 12 to 34 s each on one H100.", "HSE06 search for a lower electronic state in our DFT code, 4 runs (108 atoms): 36 to 68 s each on one H100.", "r²SCAN+rVV10 search for a lower electronic state in our DFT code, 4 runs (108 atoms): 358 to 620 s each on 16 vCPUs (AMD EPYC 9755).", "screened hybrid single point in our DFT code (108 atoms): 34 s on one H200.", "screened hybrid single point with a search for a lower electronic state in our DFT code, 3 runs (108 atoms): 40 to 91 s each on one H100.", "rev-vdW-DF2 single point in our DFT code (108 atoms): 26 s on 16 vCPUs (AMD EPYC).", "rev-vdW-DF2 relaxation with a search for a lower electronic state in our DFT code, 3 runs (108 atoms): 102 to 364 s each on 16 vCPUs (AMD EPYC 9755).", "r²SCAN+rVV10 spin–orbit single point in our DFT code (108 atoms): 15 s on one H200.", "r²SCAN+rVV10 spin–orbit single point with a search for a lower electronic state in our DFT code, 3 runs (108 atoms): 18 to 48 s each on one H100."]}